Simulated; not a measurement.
{"material": "In(101) on WB(110) (α-MoB structure)", "family": "metal films on borides", "design": {"metal": "In(101)", "substrate": "WB(110)"}, "interface": "In(101) on WB(110) (α-MoB structure)", "metal_structure": "body-centred tetragonal", "model": "A clean film on a clean face, at 0 K. It is strained to a common cell with at least six of its atoms to a layer, and never to a smaller one or a multiple of that, even where the two lattices match, so it usually meets the face at many different sites. The work of adhesion is the work to part them, or twice the metal's surface energy if that is less. The contact angle follows from it by the Young–Dupré equation.", "method": "r²SCAN+rVV10 with PAW at 450 eV, in the DFT code. The learned potential PET-MAD searched for the face's reconstruction and the film's placing, and DFT relaxed the lowest that it found, with the ceramic's lower half held and the film's outer layers rigid. There is no dipole correction. Each material's crystal and surface energy, and an insulator's band edges, were calculated once beforehand, and aren't among this design's timed runs.", "check_against_measurements": {"summary": "The work of adhesion was compared with published wetting, mostly read at second hand (Samsonov 1973, Passerone 2006 and 2007, and others). Nearly all is of liquid drops, whose works were divided by 0.78, the median ratio of the liquids' measured tensions to the calculated surface energies. On 18 pairs, changes were 1.21 J/m² off, against 1.36 for predicting none. All 18 were calculated to wet fully, though 13 were measured at over 90°, perhaps on oxidised faces. Each value is then twice the metal's surface energy, whatever the substrate. With one disputed pair, Cu on TiB₂, the method is no better than predicting no change. The height is unchecked. Those pairs are all on TiB₂, ZrB₂ and HfB₂, so the other borides are unchecked, as are films of Sb, Bi and compounds.", "properties": {"work of adhesion": {"bar": "missed, with an error in a change of 1.21 J/m² where at most 0.45 was allowed, and 55% of signs right where 80% were needed", "least_change_taken_as_resolved": "1.3 J/m²"}}}, "work_of_adhesion_J_per_m2": 1.03, "work_to_part_J_per_m2": 1.86, "work_to_part_before_sides_relax_J_per_m2": 2.36, "work_to_part_by_PET_MAD_J_per_m2": 1.53, "given_back_as_sides_relax_J_per_m2": {"film": 0.23, "ceramic": 0.27}, "contact_angle_degrees": 0, "metal_surface_energy_J_per_m2": 0.52, "ceramic_surface_energy_mean_of_both_faces_J_per_m2": 2.87, "first_layer_above_highest_ceramic_atom_angstrom": 2.05, "first_layer_to_nearest_ceramic_atom": {"In–W": {"least_angstrom": 2.87, "mean_angstrom": 2.96, "film_atoms": 8, "film_atoms_near_the_least": 8, "near_means_within_angstrom": 0.35}, "In–B": {"least_angstrom": 2.39, "mean_angstrom": 2.74, "film_atoms": 8, "film_atoms_near_the_least": 4, "near_means_within_angstrom": 0.35}}, "in_the_top_angstrom_of_a_cell_of_the_bare_face": "4 B and 2 W", "area_angstrom2": 74.5, "film_principal_strains": [0.0383, -0.0555], "angle_as_laid_between_film_shortest_in_plane_bond_and_face_shortest_repeat_degrees": 85.0, "k_mesh": [3, 3, 1], "crystals": ["WB is indexed in I41/amd, with a = 3.124 Å, c = 16.869 Å, as DFT relaxed it. It started from the Crystallography Open Database's entry 9008954, which PET-MAD relaxed first."], "structure_relaxed_by_PET_MAD": {"cell_angstrom": [[-7.6, -4.273, 0.0], [2.238, -8.547, 0.0], [0.0, 0.0, 29.308]], "elements": ["W", "W", "W", "W", "B", "B", "B", "B", "W", "W", "W", "W", "B", "B", "B", "B", "W", "W", "W", "W", "B", "B", "B", "B", "W", "W", "W", "W", "B", "B", "B", "B", "W", "W", "W", "W", "B", "B", "B", "B", "W", "W", "W", "W", "B", "B", "B", "B", "W", "W", "W", "W", "B", "B", "B", "B", "W", "W", "W", "W", "B", "B", "B", "B", "In", "In", "In", "In", "In", "In", "In", "In", "In", "In", "In", "In", "In", "In", "In", "In", "In", "In", "In", "In", "In", "In", "In", "In", "In", "In", "In", "In", "In", "In", "In", "In"], "positions_angstrom": [[-4.816, -11.533, 5.686], [-5.935, -7.26, 5.686], [-0.543, -1.284, 5.686], [0.576, -5.558, 5.686], [-0.63, -3.57, 5.5], [0.489, -7.843, 5.5], [-4.729, -9.248, 5.501], [-5.848, -4.975, 5.501], [-4.412, -3.428, 6.635], [-3.293, -7.702, 6.635], [-0.948, -9.39, 6.636], [-2.068, -5.117, 6.636], [-2.148, -2.877, 6.113], [-1.029, -7.15, 6.113], [-3.207, -9.94, 6.105], [-4.326, -5.667, 6.105], [-5.376, -9.415, 7.755], [-6.496, -5.141, 7.755], [0.014, -3.406, 7.755], [1.133, -7.679, 7.755], [-1.244, -1.468, 7.761], [-0.125, -5.741, 7.761], [-4.118, -11.353, 7.761], [-5.237, -7.08, 7.761], [-2.707, -9.842, 8.805], [-3.826, -5.568, 8.805], [-2.655, -2.978, 8.805], [-1.536, -7.252, 8.805], [-0.311, -9.214, 8.805], [-1.43, -4.941, 8.805], [-5.05, -3.606, 8.805], [-3.932, -7.879, 8.805], [-4.783, -11.534, 9.963], [-5.899, -7.26, 9.962], [-0.58, -1.284, 9.964], [0.536, -5.559, 9.962], [-0.687, -3.595, 9.974], [0.433, -7.869, 9.974], [-4.676, -9.222, 9.974], [-5.795, -4.948, 9.972], [-4.367, -3.416, 10.98], [-3.248, -7.685, 10.989], [-0.996, -9.401, 10.981], [-2.117, -5.134, 10.991], [-1.982, -2.796, 11.02], [-0.864, -7.068, 11.03], [-3.383, -10.022, 11.02], [-4.501, -5.748, 11.03], [-5.341, -9.39, 12.142], [-6.471, -5.12, 12.147], [-0.024, -3.425, 12.142], [1.106, -7.694, 12.15], [-1.192, -1.442, 12.331], [-0.116, -5.712, 12.263], [-4.169, -11.369, 12.323], [-5.252, -7.098, 12.268], [-2.679, -9.839, 13.128], [-3.792, -5.538, 13.15], [-2.681, -2.977, 13.129], [-1.575, -7.276, 13.15], [-0.32, -9.242, 13.144], [-1.483, -4.958, 13.194], [-5.045, -3.57, 13.144], [-3.883, -7.852, 13.198], [-7.582, -4.258, 14.835], [-8.684, -7.448, 15.51], [-7.072, -10.216, 14.719], [-12.022, -7.869, 15.491], [-10.238, -10.607, 15.686], [-8.555, -13.426, 15.488], [-5.89, -6.868, 14.734], [-11.884, -13.831, 15.482], [-5.909, -6.709, 18.076], [-7.271, -10.041, 17.98], [-5.477, -12.657, 17.922], [-10.388, -10.522, 18.524], [-8.566, -13.257, 18.392], [-9.0, -7.381, 18.449], [-11.78, -13.638, 18.42], [-9.983, -16.346, 18.392], [-6.1, -4.183, 21.109], [-7.441, -7.388, 21.109], [-5.651, -10.059, 21.109], [-10.57, -7.922, 21.109], [-8.781, -10.593, 21.109], [-6.992, -13.264, 21.109], [-11.911, -11.127, 21.109], [-10.122, -13.798, 21.109], [-7.576, -5.62, 23.808], [-8.916, -8.825, 23.808], [-7.127, -11.495, 23.808], [-12.046, -9.359, 23.808], [-10.257, -12.03, 23.808], [-8.467, -14.7, 23.808], [-5.786, -8.29, 23.808], [-11.597, -15.235, 23.808]]}, "structure_relaxed_by_DFT": {"cell_angstrom": [[-7.6, -4.273, 0.0], [2.238, -8.547, 0.0], [0.0, 0.0, 29.308]], "elements": ["W", "W", "W", "W", "B", "B", "B", "B", "W", "W", "W", "W", "B", "B", "B", "B", "W", "W", "W", "W", "B", "B", "B", "B", "W", "W", "W", "W", "B", "B", "B", "B", "W", "W", "W", "W", "B", "B", "B", "B", "W", "W", "W", "W", "B", "B", "B", "B", "W", "W", "W", "W", "B", "B", "B", "B", "W", "W", "W", "W", "B", "B", "B", "B", "In", "In", "In", "In", "In", "In", "In", "In", "In", "In", "In", "In", "In", "In", "In", "In", "In", "In", "In", "In", "In", "In", "In", "In", "In", "In", "In", "In", "In", "In", "In", "In"], "positions_angstrom": [[-4.816, -11.533, 5.686], [-5.935, -7.26, 5.686], [-0.543, -1.284, 5.686], [0.576, -5.558, 5.686], [-0.63, -3.57, 5.5], [0.489, -7.843, 5.5], [-4.729, -9.248, 5.501], [-5.848, -4.975, 5.501], [-4.412, -3.428, 6.635], [-3.293, -7.702, 6.635], [-0.948, -9.39, 6.636], [-2.068, -5.117, 6.636], [-2.148, -2.877, 6.113], [-1.029, -7.15, 6.113], [-3.207, -9.94, 6.105], [-4.326, -5.667, 6.105], [-5.376, -9.415, 7.755], [-6.496, -5.141, 7.755], [0.014, -3.406, 7.755], [1.133, -7.679, 7.755], [-1.244, -1.468, 7.761], [-0.125, -5.741, 7.761], [-4.118, -11.353, 7.761], [-5.237, -7.08, 7.761], [-2.707, -9.842, 8.805], [-3.826, -5.568, 8.805], [-2.655, -2.978, 8.805], [-1.536, -7.252, 8.805], [-0.311, -9.214, 8.805], [-1.43, -4.941, 8.805], [-5.05, -3.606, 8.805], [-3.932, -7.879, 8.805], [-4.794, -11.533, 9.955], [-5.908, -7.259, 9.959], [-0.568, -1.284, 9.955], [0.544, -5.558, 9.959], [-0.683, -3.593, 9.965], [0.438, -7.867, 9.968], [-4.678, -9.224, 9.963], [-5.801, -4.952, 9.969], [-4.374, -3.419, 10.982], [-3.253, -7.687, 10.99], [-0.99, -9.399, 10.98], [-2.112, -5.13, 10.988], [-1.987, -2.794, 10.998], [-0.871, -7.067, 11.014], [-3.375, -10.022, 10.999], [-4.496, -5.751, 11.017], [-5.326, -9.38, 12.122], [-6.456, -5.103, 12.144], [-0.038, -3.432, 12.128], [1.091, -7.711, 12.142], [-1.168, -1.446, 12.354], [-0.094, -5.71, 12.276], [-4.193, -11.364, 12.349], [-5.278, -7.106, 12.291], [-2.67, -9.83, 13.109], [-3.79, -5.546, 13.147], [-2.691, -2.981, 13.105], [-1.577, -7.267, 13.146], [-0.321, -9.241, 13.142], [-1.477, -4.95, 13.187], [-5.042, -3.57, 13.144], [-3.892, -7.858, 13.202], [-7.608, -4.242, 14.946], [-8.646, -7.423, 15.458], [-7.031, -10.217, 14.751], [-12.054, -7.849, 15.465], [-10.098, -10.494, 15.666], [-8.526, -13.45, 15.464], [-5.872, -6.777, 14.815], [-11.897, -13.804, 15.449], [-5.86, -6.701, 18.071], [-7.194, -10.014, 18.092], [-5.37, -12.615, 18.192], [-10.372, -10.469, 18.483], [-8.526, -13.183, 18.34], [-8.961, -7.335, 18.394], [-11.686, -13.597, 18.387], [-9.876, -16.27, 18.358], [-6.127, -4.246, 21.04], [-7.468, -7.45, 21.04], [-5.679, -10.121, 21.04], [-10.598, -7.985, 21.04], [-8.808, -10.656, 21.04], [-7.019, -13.326, 21.04], [-11.938, -11.19, 21.04], [-10.149, -13.86, 21.04], [-7.603, -5.682, 23.739], [-8.943, -8.887, 23.739], [-7.154, -11.558, 23.739], [-12.073, -9.421, 23.739], [-10.284, -12.092, 23.739], [-8.494, -14.763, 23.739], [-5.814, -8.353, 23.739], [-11.624, -15.297, 23.739]]}, "work_of_adhesion_is_capped": "The calculated work to part is larger than the metal's own work of cohesion, so the work of adhesion is the latter. The work to part is the interface's, and a margin of under about 0.1 J/m² doesn't settle which would break first.", "run_times": ["search of a film's placings with PET-MAD (96 atoms): 81 s on 16 vCPUs (AMD EPYC).", "r²SCAN+rVV10 relaxation of a slab, 5 runs (32 to 96 atoms): 40 to 416 s each on 16 vCPUs (AMD EPYC, Intel Xeon)."]}